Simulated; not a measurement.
{"formula": "KPbMnBr5", "space_group": "C2/c", "property": "orbital make-up of the electronic states", "method": {"name": "r²SCAN+U+rVV10 (U = 1.7 eV on Mn), with Löwdin's projections of the states", "program": "our DFT code", "known_error": "In our tests on eleven compounds of Cr to Ni, VASP's U, which acts on other orbitals than our DFT code's, gave the d states 1 to 9 points more of the valence edge, in one made the lowest empty state another band's, and moved the d states' centre up by up to 0.4 eV and the anion's p down by up to 0.6 in the five where those were compared, while another choice of orbitals often changes a share by 10 to 60% of itself."}, "notes": ["Our DFT code projects the states on free atoms' orbitals, made orthogonal by Löwdin's method, and our own script averages over energy, so counts and shares are approximate.", "A shell's centre is the mean energy of the middle 80% of its filled states, over all its element's atoms, and its marks are the means around their 10% and 90% points. Its count includes its share of the bonds, so a formally empty shell has one too.", "Energies are from the valence-band top, and states are counted down to −12 eV, or −17 for K 3p, Pb 6s, Pb 6p and Br 4p. A shell may have gaps between its marks, so its centre is a mean and needn't be a level. Weight in a distant band can pull a mark far out, and the centre too.", "The U lowers the filled states of the shell that it acts on and raises the empty ones, so these figures depend on its size.", "The shares of the highest filled and the lowest empty state are means over any states that are degenerate with them. Those within 0.3 eV can differ, since a flatter band nearby can outweigh that state.", "The rest of the states lies in shells that aren't named, such as most elements' outer s, or in no orbital, as between the atoms. Most metals' empty p shells aren't projected on, so their neighbours' counts and shares take in part of that weight.", "These states are calculated without spin–orbit coupling, which would split Br 4p and Pb 6p.", "The remaining notes are on the crystal's structure and ground state.", "In our tests on five chlorides and bromides, the gap in r²SCAN with a U was up to 1.5 eV too narrow.", "With spin–orbit coupling a gap in r²SCAN+U+rVV10 is usually too narrow, so it needn't be nearer the real one than the gap without.", "r²SCAN+U+rVV10 can choose the wrong magnetic order, or give one to a crystal that really has none."], "structure": {"cell": {"a": 9.426, "b": 12.776, "c": 10.286, "beta": 112.99}, "sites": [["K", "4e", 0, 0.3592, 0.25], ["Pb", "4a", 0, 0, 0], ["Mn", "4e", 0, 0.6831, 0.25], ["Br", "4e", 0, 0.1083, 0.25], ["Br", "8f", 0.1382, 0.2083, 0.6337], ["Br", "8f", 0.1693, 0.4333, 0.9499]], "relaxed_in": "r²SCAN+U+rVV10 (U = 1.7 eV on Mn)", "starting_structure": "a calculated one from the Alexandria database"}, "values": {"filled_shells": {"K 3p": {"electrons_per_atom": 6.0, "centre_eV": -12.58, "lower_mark_eV": -12.6, "upper_mark_eV": -12.5}, "Pb 6s": {"electrons_per_atom": 2.0, "centre_eV": -6.42, "lower_mark_eV": -7.9, "upper_mark_eV": -0.5}, "Pb 6p": {"electrons_per_atom": 1.4, "centre_eV": null, "lower_mark_eV": null, "upper_mark_eV": -1.6}, "Mn 3d": {"electrons_per_atom": 5.2, "centre_eV": -3.27, "lower_mark_eV": -4.0, "upper_mark_eV": -1.1}, "Br 4p": {"electrons_per_atom": 5.6, "centre_eV": -1.79, "lower_mark_eV": -3.3, "upper_mark_eV": -0.7}}, "shares_within_0.3_eV_of_the_valence_band_top_percent": {"Br 4p": 80, "Pb 6s": 16, "Mn 3d": 3, "Pb 6p": 1, "the rest": 1}, "shares_within_0.3_eV_of_the_conduction_band_bottom_percent": {"Pb 6p": 45, "Mn 3d": 31, "Br 4p": 8, "the rest": 15}, "shares_of_the_highest_filled_state_percent": {"Br 4p": 80, "Pb 6s": 18, "Mn 3d": 1, "the rest": 1}, "shares_of_the_lowest_empty_state_percent": {"Pb 6p": 48, "Mn 3d": 22, "Br 4p": 9, "the rest": 21}}, "ground_state": {"method": "r²SCAN+U+rVV10", "program": "our DFT code", "energy_above_hull_meV_per_atom": 74, "magnetic_order": "antiferromagnetic"}, "notes_on_the_results": {"notes": ["Part of Pb 6p lies far down, among the s bands, which pull its lower mark down to −14.0 eV, and can pull its centre too, which comes out at −3.91 eV, so neither is given as a value.", "The highest energy at which K 3p holds most of the states is −12.51 eV, and the next band begins 5.05 eV above that."]}, "run_times": {"this_property": ["Our DFT code, r²SCAN+U+rVV10 single point with density of states (16 atoms, 48 k-points, 384-point k-mesh for the density of states, spin-polarised): 2.7 min on 16 vCPUs (AMD EPYC)."]}}